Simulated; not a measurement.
{"formula": "LiGaSi2O6", "space_group": "C2/c", "property": "point defect", "of": {"defect": "P on Si's site"}, "method": {"name": "HSE06 supercell at one k-point, with the atoms held where r²SCAN left them after a search in PBEsol, and corrected for its size", "program": "VASP 6.6.1, with our DFT code for the band gap and the permittivities, and pydefect 0.10.1 for the correction"}, "notes": ["Charges from +1 to −1 were calculated, in a supercell of 80 atoms whose images lie 9.6 Å apart. There, at one mean-value k-point, away from Γ, VASP relaxed twelve defect structures with PBEsol, and then, with r²SCAN, the best at each charge that the defect held. A relaxation stops, often at its first step in the second functional, once it is predicted to gain under 4 meV more in the first or 8 meV in the second, and that gain is counted. One that runs out of steps may have up to 50 meV left. The size correction (after Kumagai and Oba) uses a static permittivity of 7.3 to 9.6 by axis.", "Only the nearest neighbours are listed, so longer bonds may be left out.", "The remaining notes are on the crystal's structure and ground state.", "The gap in r²SCAN is typically 20 to 30% too narrow, by our tests."], "caution": "Some of these results are doubtful; see the notes after them.", "values": {"host_band_gap_eV": 6.51, "stable_charges": null, "transition_levels": [{"charges": "+1/-1", "above_valence_band_eV": null, "below_conduction_band_eV": null}]}, "structure": {"cell": {"a": 9.563, "b": 8.594, "c": 5.274, "beta": 110.34}, "sites": [["Li", "4e", 0, 0.243, 0.25], ["Ga", "4e", 0, 0.5987, 0.25], ["Si", "8f", 0.2026, 0.0912, 0.7383], ["O", "8f", 0.114, 0.4159, 0.1444], ["O", "8f", 0.133, 0.2616, 0.6707], ["O", "8f", 0.1432, -0.0034, 0.4537]], "relaxed_in": "r²SCAN", "starting_structure": "a measured one from the Crystallography Open Database"}, "ground_state": {"method": "r²SCAN", "program": "our DFT code", "energy_above_hull_meV_per_atom": 13, "magnetic_order": "none"}, "notes_on_the_results": {"notes": ["The perfect crystal gains by a distortion that a defect or a carrier set off in another calculation, so it is probably unstable at 0 K, and these numbers are for the undistorted form.", "VASP then ran HSE06 on three of the defect's structures and on the perfect cell, with the atoms held. Those are the states that were stable in r²SCAN or might become so, and the hybrid hasn't tested any other charge. The valence-band top is the perfect cell's highest level, moved by r²SCAN's step from its k-point to the true top, and the gap of 6.5 eV is HSE06's by our DFT code.", "As the Fermi level rises through the gap, the defect's charge seems to go from +1 to −1. (+1/−1) isn't settled: at a charge of 0, the study in r²SCAN, with self-interaction taken out, traps its electron, and the hybrid binds it less than that study does, and by under 0.6 eV if at all, on a structure from that study. Whatever that state's energy, the charges +1 and −1 cross 5.66 eV above the valence-band top and 0.86 eV below the conduction-band bottom, so the donor level is at least that deep. The charge of −1 may not be stable at all, since the state at a charge of 0 may lie lower.", "Counting from the valence-band top, the study from r²SCAN's energies, in the same gap, has (+1/0) at 5.47 eV; (0/−1) unsettled at 5.77 eV. That study's energy at a charge of 0 isn't plain r²SCAN's, whose self-interaction tends to spread a carrier. The trapped electron's energy is taken from its orbital, as calculated in the same structure without that carrier.", "At a charge of +1, it has 4 O at 1.51 to 1.55 Å, where Si had 4 O at 1.60 to 1.65 Å. At a charge of −1, it has 3 O at 1.55 to 1.61 Å, where Si had 4 O at 1.60 to 1.65 Å (of which 1 O is now 2.91 Å away), and lies 1.1 Å off the site, and 2 Li atoms have moved 0.8 to 0.9 Å towards the defect's site.", "With self-interaction taken out, the study in r²SCAN traps an electron 1.05 eV from the conduction-band bottom, at a charge of 0. Methods can differ by half an eV or more on such a carrier, even on one structure.", "These further numbers aren't settled. A state at a charge of 0 isn't counted, since a carrier is bound less than in r²SCAN with its self-interaction taken out. If it is counted, then by HSE06's own states, at +1, 0 and −1, the metastable (+1/0) lies 0.26 eV below the conduction-band bottom.", "HSE06 often makes so wide a gap too narrow, by a few tenths of an eV or, in the widest, by over 2 eV, so levels may lie further from one edge or both than is given, and one just inside the true gap may be missed.", "Another form of this crystal is 1 meV per atom lower, so this one may be unstable to a distortion that this supercell can't hold."], "on_the_method": {"known_error": "Twenty donors' levels were 0.13 eV from measured ones on average, but the eight deeper than 0.1 eV were 0.3 off and the worst 1.2."}}, "run_times": {"this_property": ["Our DFT code, r²SCAN single point (20 atoms, 48 k-points): 9 s on 4 vCPUs (AMD EPYC).", "Our DFT code, HSE06 single point with band energies (20 atoms, 30 k-points, bands at 1 k-point): 46 s on 16 vCPUs (AMD EPYC).", "Our DFT code, r²SCAN single point with band energies (20 atoms, 96 k-points, bands at 4 k-points): 13 s on 4 vCPUs (AMD EPYC).", "Our DFT code, r²SCAN DFPT Γ-point phonons, permittivity and Born charges with their ground state (20 atoms, 48 k-points, further k-points of its own for the field's response): 27 s on 16 vCPUs (AMD EPYC).", "pydefect, finite-size charge corrections, 21 runs: 2 to 3 s each on 4 vCPUs (AMD EPYC), summing to 47 s.", "Its runs, timed or not, include those on the perfect crystal, and the semilocal search for the defect's structures."]}}